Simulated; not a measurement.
{"formula": "CuGaS2", "space_group": "I-42d", "property": "the elastic constants, and the bulk, shear and Young's moduli", "method": {"name": "small strains, starting from the crystal as relaxed in PBE", "program": "our DFT code", "run_in": "PBE", "as_run": ["Our DFT code strained the relaxed crystal, in PBE."], "in_general": "The cell is strained slightly along each independent direction, its atoms are relaxed, and the elastic constants are read from the stresses, in the ground state's own method and magnetic order. The moduli are Hill's means for a dense polycrystal at 0 K. They say how a perfect crystal gives at first, and nothing of when it yields or breaks. Our DFT code, VASP or ABINIT gives the forces and stresses, and our own scripts fit the constants to them. Outside our DFT code they also relax the atoms, and they correct VASP's stress for its cutoff."}, "notes": ["Our DFT code strained the relaxed crystal, in PBE."], "values": {"bulk_modulus_in_GPa": 75, "shear_modulus_in_GPa": 36, "Young's_modulus_in_GPa": 94}, "structure": {"cell": {"a": 5.37, "c": 10.638}, "sites": [["Cu", "4a", 0, 0, 0], ["Ga", "4b", 0, 0, 0.5], ["S", "8d", 0.248, 0.25, 0.125]], "relaxed_in": "PBE", "starting_structure": "a measured one from the Crystallography Open Database"}, "notes_on_the_results": {"notes": ["Elastic constants in GPa (atoms relaxed under strains of about 1%, x along a and y in the plane of a and b): C₁₁ = 105, C₁₂ = 59.9, C₁₃ = 60.7, C₃₃ = 106, C₄₄ = 49.6, C₆₆ = 50.1.", "A polycrystal, by Hill's mean: bulk modulus 75.4 GPa, shear modulus 36.2 GPa, Young's modulus 93.6 GPa, Poisson's ratio 0.29."]}, "run_times": {"this_calculation": ["Our DFT code, PBE relaxation in a fixed cell for the elastic constants, 4 runs (8 atoms, 392 k-points): from 17 s (5 steps) to 28 s (6 steps) on 16 vCPUs, summing to 93 s."]}}